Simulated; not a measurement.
{"formula": "Ba3Lu2Zn5O11", "space_group": "F-43m", "property": "Bader charges", "method": {"name": "r²SCAN, with Bader's analysis of the density", "program": "our DFT code", "known_error": "In our tests on over 100 crystals, our DFT code's and VASP's mean charges of an element differed by 0.01 e in the median, and by about 0.3 e at most, in perchlorates, where our DFT code's match a calculation with all the electrons."}, "notes": ["Sites are numbered by element in the order of the structure's list, and are given only where an element's atoms differ by 0.05 e or more.", "A Bader charge is not an oxidation state: in a salt it's usually smaller, and in an alloy it also counts how the atoms share the space.", "Our own script averages the atoms' charges, and gives any maximum of the density on a bond between two like atoms of a non-metal or metalloid to those atoms.", "The remaining notes are on the crystal's structure and ground state.", "The gap in r²SCAN is typically 20 to 30% too narrow, by our tests."], "values": {"mean_charges_e": {"Ba": 1.55, "Lu": 2.16, "Zn": 1.24, "O": -1.38}, "charges_of_unlike_sites_e": {"O1": -1.49, "O2": -1.3, "O3": -1.46, "O4": -1.33, "O5": -1.36}, "mean_basin_volumes_Å3": {"Ba": 24.2, "Lu": 11.6, "Zn": 10.4, "O": 14.2}}, "structure": {"cell": {"a": 13.452}, "sites": [["Ba", "24f", 0.2057, 0, 0], ["Lu", "16e", 0.3362, 0.3362, 0.3362], ["Zn", "16e", 0.5835, 0.5835, 0.5835], ["Zn", "24g", 0.5833, 0.25, 0.25], ["O", "4a", 0, 0, 0], ["O", "4b", 0.5, 0.5, 0.5], ["O", "16e", 0.169, 0.169, 0.169], ["O", "16e", 0.8416, 0.8416, 0.8416], ["O", "48h", 0.1659, 0.1659, 0.4996]], "relaxed_in": "r²SCAN", "starting_structure": "a measured one from the Crystallography Open Database"}, "ground_state": {"method": "r²SCAN", "program": "our DFT code", "energy_above_hull_meV_per_atom": 0, "magnetic_order": "none"}, "run_times": {"this_property": ["Our DFT code, r²SCAN single point with Bader charges (42 atoms, 4×4×4 k-mesh): 76 s on 4 vCPUs (AMD EPYC)."]}}